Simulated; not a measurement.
{"formula": "SrEuO(BO3)", "space_group": "Pnma", "property": "Bader charges", "method": {"name": "r²SCAN, with Bader's analysis of the density", "program": "our DFT code", "known_error": "In our tests on over 100 crystals, our DFT code's and VASP's mean charges of an element differed by 0.01 e in the median, and by about 0.3 e at most, in perchlorates, where our DFT code's match a calculation with all the electrons."}, "notes": ["Sites are numbered by element in the order of the structure's list, and are given only where an element's atoms differ by 0.05 e or more.", "A Bader charge is not an oxidation state: in a salt it's usually smaller, and in an alloy it also counts how the atoms share the space.", "Our own script averages the atoms' charges, and gives any maximum of the density on a bond between two like atoms of a non-metal or metalloid to those atoms.", "The remaining notes are on the crystal's structure and ground state.", "r²SCAN puts Eu's filled 4f levels too high, which narrows the gap of a compound of divalent Eu or closes it, and its volume can be 5% too small. It also binds trivalent Eu too weakly, by about 0.6 eV for each Eu atom beyond its usual error, in our test against measurement.", "Beside the open 4f shell of trivalent Ce, Eu or Yb, the gap in r²SCAN usually opens at the 4f levels, and was 4 to 8 times too narrow in our tests on five oxides.", "r²SCAN can choose the wrong magnetic order, or give one to a crystal that really has none."], "caution": "The crystal's structure or ground state is in some doubt; see the notes after the results.", "structure": {"cell": {"a": 10.982, "b": 3.727, "c": 9.74}, "sites": [["Sr", "4c", 0.0812, 0.25, 0.1618], ["Eu", "4c", 0.1154, 0.25, 0.5803], ["B", "4c", 0.2028, 0.25, 0.8663], ["O", "4c", 0.0764, 0.25, 0.8563], ["O", "4c", 0.2565, 0.25, 0.9945], ["O", "4c", 0.273, 0.25, 0.748], ["O", "4c", 0.5001, 0.25, 0.1112]], "relaxed_in": "r²SCAN", "starting_structure": "a guess, made by putting other elements into another crystal's structure, and relaxing or resizing it with learned potentials"}, "values": {"mean_charges_e": {"Sr": 1.64, "Eu": 2.07, "B": 2.4, "O": -1.53}, "charges_of_unlike_sites_e": {"O1": -1.61, "O2": -1.59, "O3": -1.58, "O4": -1.34}, "mean_basin_volumes_Å3": {"Sr": 17.2, "Eu": 15.4, "B": 1.8, "O": 16.3}}, "ground_state": {"method": "r²SCAN", "program": "our DFT code", "energy_above_hull_meV_per_atom": 0, "magnetic_order": "ferromagnetic", "kind_of_order_is_decided_in_this_method": false}, "notes_on_the_results": {"notes": ["The remaining notes are on the crystal's structure and ground state.", "Its Eu has a moment of about 6 μB, which marks it as trivalent, or nearly so. The real trivalent ion has no moment in its ground state, since its orbital moment, which is left out here, cancels its spin. r²SCAN also puts its one empty majority-spin 4f level at or just above the Fermi level, which closes any real gap or makes it far too narrow.", "The magnetic order is undecided, since the lowest states are too close to rank with confidence."]}, "run_times": {"this_property": ["Our DFT code, r²SCAN single point with Bader charges (28 atoms, 96 k-points, spin-polarised): 2.3 min on 16 vCPUs (Intel Xeon)."]}}